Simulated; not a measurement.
{"material": "an amorphous solid of 12.5% H, 87.5% Si by atoms, at 2.4 g/cm³", "nominal_atomic_percent": {"H": 12.5, "Si": 87.5}, "how_its_cells_were_made": "Learned potentials (NEPs) cooled 6 melts of about 112 atoms (starting temperature 1900 to 2000 K) at 4.4 to 280 K/ps, at the stated density. Of several coolings of each, the amorphous one of lowest energy was annealed by the learned potential PET-MAD. The amorphous ones were 4 from NEP89 and 2 from the NEP fitted to PBEsol. VASP, in r²SCAN+rVV10 without spin, then relaxed each glass's atoms at 0 K. Springs hindered gas molecules from forming while it was hot. The density is an input. So fast a quench leaves far more dangling bonds than a real film has, and the composition may really crystallise or unmix.", "cell": "Number 2 of 6. One cell's values scatter about the glass's.", "atoms_in_the_cell": {"H": 14, "Si": 97}, "structure": {"method": "A learned potential's quench, last relaxed in r²SCAN+rVV10 by our DFT code.", "cubic_cell_side_angstrom": 12.374, "positions_angstrom": {"H": [[1.96, 1.59, 2.95], [3.3, 11.11, 5.66], [7.04, 3.29, 5.2], [5.06, 10.53, 7.82], [3.09, 12.04, 3.86], [5.6, 1.9, 6.53], [3.84, 9.15, 9.97], [0.95, 0.85, 7.52], [5.68, 10.68, 10.0], [0.02, 10.02, 2.74], [10.74, 5.99, 7.92], [0.79, 11.81, 3.8], [2.36, 3.51, 7.81], [2.0, 6.72, 9.68]], "Si": [[8.43, 5.27, 6.45], [5.22, 3.56, 1.67], [11.21, 11.25, 6.27], [2.54, 4.07, 4.37], [9.89, 10.02, 4.69], [6.89, 7.82, 4.64], [1.92, 0.64, 6.39], [1.11, 0.61, 10.3], [1.16, 3.54, 0.1], [4.49, 0.92, 11.4], [11.93, 3.07, 6.58], [9.18, 5.25, 10.89], [9.69, 10.78, 11.73], [1.64, 2.88, 10.23], [6.65, 0.8, 12.17], [6.63, 0.38, 3.53], [12.18, 3.64, 8.83], [11.15, 8.09, 5.21], [10.28, 12.06, 3.57], [3.19, 0.76, 2.87], [1.3, 9.81, 8.72], [4.26, 4.71, 5.84], [6.93, 8.28, 11.68], [0.0, 5.6, 0.26], [9.76, 2.87, 3.78], [12.01, 10.39, 12.09], [3.01, 4.85, 7.73], [0.01, 1.77, 1.2], [3.22, 4.39, 0.74], [9.94, 8.81, 8.77], [3.99, 2.45, 9.59], [0.99, 8.92, 10.82], [1.3, 6.2, 6.95], [11.77, 1.63, 3.46], [7.65, 11.97, 8.39], [7.94, 9.67, 8.01], [3.49, 9.31, 3.02], [5.57, 8.24, 2.81], [9.5, 8.85, 2.28], [10.01, 7.23, 7.09], [11.49, 10.51, 8.47], [0.9, 12.31, 0.13], [1.1, 2.33, 5.0], [12.2, 5.91, 8.63], [9.88, 1.48, 10.63], [3.41, 6.23, 9.54], [8.19, 12.32, 10.61], [5.01, 2.02, 3.41], [9.43, 11.87, 1.39], [2.58, 8.19, 12.36], [8.6, 1.02, 4.58], [6.64, 6.06, 7.97], [9.92, 3.51, 9.53], [10.36, 4.37, 5.44], [3.71, 0.78, 7.87], [11.2, 6.04, 4.08], [10.1, 5.21, 0.68], [6.17, 11.28, 5.24], [4.11, 8.49, 6.71], [8.64, 1.17, 6.96], [7.0, 4.56, 11.17], [6.11, 3.94, 9.08], [5.62, 2.92, 5.45], [6.72, 8.1, 9.29], [1.02, 5.76, 4.7], [5.57, 11.88, 7.41], [8.16, 3.29, 7.89], [10.94, 1.03, 7.13], [5.9, 5.79, 2.45], [2.66, 11.61, 9.25], [6.07, 6.27, 0.06], [3.86, 10.11, 0.47], [9.55, 6.53, 2.52], [11.75, 9.16, 1.69], [10.19, 1.57, 0.54], [7.81, 9.68, 5.66], [4.39, 11.05, 10.69], [5.38, 6.72, 6.06], [7.12, 2.98, 0.48], [7.11, 11.7, 1.52], [9.15, 3.32, 1.58], [3.82, 6.22, 11.82], [4.23, 10.1, 5.08], [4.48, 8.22, 8.96], [1.88, 8.38, 7.0], [6.07, 9.65, 0.99], [12.15, 6.94, 10.68], [0.92, 7.41, 1.48], [3.14, 12.3, 0.72], [9.91, 7.43, 10.63], [0.9, 11.26, 5.18], [11.41, 0.33, 9.32], [9.07, 8.65, 12.37], [3.44, 5.5, 2.77], [7.82, 5.81, 4.0], [2.11, 7.45, 3.47], [0.97, 8.96, 5.01]]}}, "density": {"method": "It's an input.", "g_per_cm3": 2.4}, "pressure": {"method": "The static pressure at that density, in r²SCAN+rVV10 by our DFT code.", "known_error": "It was within 1.5 GPa of VASP's in 19 films. It depends on the quench, and isn't a prediction of a deposited film's stress.", "gpa": 4.1}, "thermal_conductivity": {"method": "Calculated by the harmonic theory of Allen and Feldman, in r²SCAN+rVV10 without spin, by our plane-wave PAW DFT code. That relaxed the cell's atoms again at its volume, to 0.003 eV/Å, and found its force constants by perturbation theory, at 500 eV and the k-point (¼, ¼, ¼). They were interpolated to 4×4×4 wavevectors. The long-ranged forces of the Born charges are left out in this cell, where the filled and empty levels at that k-point, which may be a defect's, lie within 0.5 eV, and the levels there are smeared by 0.05 eV. A mode's diffusivity sums its couplings to the others by the heat flux, and we gave that sum's delta function a Gaussian's standard deviation of 1.1 meV, which is four spacings of the lower half of the modes. The modes have Bose–Einstein statistics, and the structure is frozen at every temperature. Anharmonicity, the long free paths of sound waves, any electrons' heat and a film's interfaces are left out.", "known_error": "It failed its check, and can read far too low. For 17 films of silicon nitride, silicon and carbon at room temperature, it gave a median 0.7 of the measured value, and 0.4 to 1.0 for eight in ten. It told them apart no better than one constant does. Hydrogenated silicon came out at a third of the measured value, and a bulk diamond-like carbon at under a tenth. Three carbon films read 0.8 to 1.5 at room temperature, and 0.4 to 0.9 at 100 K.", "cautions": ["Some of these results are doubtful; see the notes after them."], "at_300_k_w_per_m_k": 0.724, "along_x_y_and_z_at_300_k_w_per_m_k": [0.689, 0.756, 0.726], "by_temperature_w_per_m_k": {"100 K": 0.442, "150 K": 0.573, "200 K": 0.649, "250 K": 0.695, "300 K": 0.724, "400 K": 0.756, "500 K": 0.772, "600 K": 0.782}, "notes_on_the_results": {"cautions": ["In this cell, halving or doubling the Gaussian changes the value at 100 K by 13%."]}}, "run_times": ["r²SCAN+rVV10 relaxation, perturbation theory and Allen–Feldman sums in our DFT code (111 atoms): 1,533 s on 16 vCPUs (AMD EPYC)."]}